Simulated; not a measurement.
{"formula": "ZnInGaO4", "space_group": "R3m", "property": "point defect", "of": {"defect": "interstitial Au"}, "method": {"name": "DD-RSH-CAM supercell at one k-point, with the atoms relaxed from where r²SCAN left them after a search in PBEsol, and corrected for its size, with r²SCAN's changes of energy in a larger supercell of 175 atoms", "program": "VASP 6.6.1, with our DFT code for the band gap and the permittivities, and pydefect 0.10.1 for the correction", "known_error": "Only four levels of V to Ni in semiconductors were checked, which were 0.5 eV from measured ones on average and up to 1.2; those tests had no larger supercell, no relaxation in the hybrid and no 4d or 5d guest. This method failed a later check on impurities of many sorts, though it would have passed without the cases in Ge. It missed 6 of 24 measured levels, and we allowed at most a fifth. With each missed one put at a band edge, it was off by 19% of the gap on average, and a guess of mid-gap by 28%. That leaves out 82 more, which it hadn't settled or hadn't been run for. Of the 17 in hosts other than Ge it missed 3, and was off by 14%, against that guess's 25%."}, "notes": ["Charges from +3 to +1 were calculated, in a supercell of 63 atoms whose images lie 9.9 Å apart. There, at one mean-value k-point, away from Γ, VASP relaxed 24 defect structures with PBEsol, and then, with r²SCAN, the best at each charge that the defect held. A relaxation stops, often at its first step in the second functional, once it is predicted to gain under 4 meV more in the first or 8 meV in the second, and that gain is counted. One that runs out of steps may have up to 50 meV left. The size correction (after Kumagai and Oba) uses a static permittivity of 9.4 to 13.0 by axis.", "No charge more positive than +3 was calculated, though it may reach one, so a level may be missing. Each charge's spin was chosen at a k-point that splits degenerate levels, and in PBEsol unless another came close there, so a higher one may be the true one. Only its likeliest places were calculated, so a lower one may have been missed. Only the nearest neighbours are listed, so longer bonds may be left out.", "Spin–orbit coupling is left out, though it is strong in the 5d shell of Au, so any level or spin that involves that shell is less sure.", "The remaining notes are on the crystal's structure and ground state.", "The gap of an oxide of Zn, Cd, In or tetravalent Sn in r²SCAN is often half the real one."], "caution": "Some of these results are doubtful; see the notes after them.", "values": {"host_band_gap_eV": 4.47, "stable_charges": [3, 1, 0], "further_charges_may_be_stable": true, "transition_levels": [{"charges": "+3/+1", "above_valence_band_eV": 1.78, "below_conduction_band_eV": 2.68}, {"charges": "+1/0", "above_valence_band_eV": 4.44, "below_conduction_band_eV": 0.03, "kind": "shallow donor"}]}, "structure": {"cell": {"a": 3.311, "c": 25.764}, "sites": [["Zn", "3a", 0, 0, 0], ["In", "3a", 0, 0, 0.2157], ["Ga", "3a", 0, 0, 0.4316], ["O", "3a", 0, 0, 0.0977], ["O", "3a", 0, 0, 0.3553], ["O", "3a", 0, 0, 0.5074], ["O", "3a", 0, 0, 0.9235]], "relaxed_in": "r²SCAN", "starting_structure": "a calculated one from the Materials Project"}, "ground_state": {"method": "r²SCAN", "program": "our DFT code", "energy_above_hull_meV_per_atom": 22, "magnetic_order": "none"}, "notes_on_the_results": {"notes": ["VASP then relaxed the perfect cell and three of the defect's structures in DD-RSH-CAM, on the same lattice. The perfect cell's atoms moved by up to 0.02 Å, which gained 0.05 eV, and the defect's structures were given the same moves beforehand. The valence-band top is the perfect cell's highest level, moved by r²SCAN's step from its k-point to the true top. The gap of 4.47 eV is DD-RSH-CAM's by our DFT code on r²SCAN's structure, plus the 0.05 eV by which relaxing widened it at the cell's k-point. DD-RSH-CAM's share of exact exchange falls from 100% at short range to 24% at long range, which is the inverse of the crystal's electronic permittivity, and is half way between at 0.3 Å.", "With r²SCAN, VASP also relaxed the states that are stable or nearly so in a larger supercell, of 175 atoms whose images lie 12.8 Å apart, and corrected them likewise. That changed their energies by −0.17 eV at +3, −0.22 eV at +2 and −0.17 eV at +1. DD-RSH-CAM wasn't run in that cell, and its energies at those charges are given the same changes.", "As the Fermi level rises through the gap, the defect's charge goes from +3 to +1, then 0. (+3/+1) lies 1.78 eV above the valence-band top and 2.68 eV below the conduction-band bottom. It takes more than one electron at once (negative U), and there the charge +2 lies 0.14 eV higher. (+1/0) is shallow: no supercell had that charge, and a hydrogen-like model with a calculated band mass of 0.23 free-electron masses binds it by roughly 0.029 eV. No negative state was found to be stable in the gap.", "Counting from the valence-band top, the study from r²SCAN's energies, in HSE06's gap of 3.0 eV, has (+3/+2) at 0.63 eV; (+2/+1) at 1.00 eV; (+1/0) shallow, about 0.029 eV from the conduction-band bottom by a hydrogen-like model. That puts (+3/+2) 2.38 eV and (+2/+1) 2.01 eV below HSE06's conduction-band bottom.", "At a charge of +3, it has 4 O at 1.94 to 2.01 Å, and one In atom has moved 1.2 Å away from it. At a charge of +1, it has 2 O at 2.01 Å.", "The defect's own relaxation in DD-RSH-CAM gained 0.14 eV at +3, 0.10 eV at +2 and 0.04 eV at +1.", "The following capture's numbers are only for information, and aren't settled, since one of its two states isn't counted as stable. At a charge of +3 the defect can capture an electron from the conduction-band bottom, which frees 2.55 eV. The atoms then rearrange, by 58.7 amu^½ Å in mass-weighted distance, and give 1.83 eV to phonons, so the emission peaks at 0.72 eV. Of that relaxation, 0.31 eV is the correction for the cell's size, mostly for the ions' polarisation beyond it. The motion and its forces are only those within the cell. An atom moves by 1.5 Å or more, so that distance is too long if a like site lies nearer. By the forces that set off that motion, the phonons' mean energy is 63 meV, and so the Huang–Rhys factor is 29. That makes the band 0.80 eV wide at half its height in the cold, and 0.87 eV at 300 K. The two states' parabolas cross 0.07 eV up, which is the classical barrier to capture without light. Any error in DD-RSH-CAM's gap passes into these energies. This capture is at the level (+3/+2), 1.92 eV above the valence-band top and 2.55 eV below the conduction-band bottom. That isn't among the levels above, since the state at a charge of +2 misses being stable by 0.14 eV where it comes nearest. In that state, with one unpaired electron and 72% of the atoms' spin on one Au and one O, it has 3 O at 1.98 to 2.22 Å, and one Zn atom has moved 1.8 Å away from it.", "Where Au has a partly filled d or f shell, its levels are less sure, since its starting structures and spins come from semilocal functionals, and a hybrid too can misplace such a shell. No run was made at a charge of 0, so a deeper state there isn't ruled out. No run was made at a negative charge, since the search stops where PBEsol shows no level of the defect's own for more electrons, so such a state isn't ruled out. No search was made for a distortion that traps its electron on the host's atoms, and one so light is taken to stay free.", "A shallow level's depth isn't the hybrid's own, since the model takes its mass and permittivity from the study in r²SCAN. In our tests on nine oxides of Zn, Cd or main-group metals, DD-RSH-CAM's gap was always wider than the measured one, by 0.7 eV on average. So this gap may be too wide, and levels may lie nearer one edge or both than is given.", "The functionals r²SCAN, HSE06 and DD-RSH-CAM agree that this defect can turn positive (a donor level), but not on its charges: in r²SCAN it is stable at a charge of +3, +2, +1 and 0; in HSE06 and DD-RSH-CAM at +3, +1 and 0. A level counts here however deep it is, and needn't dope the crystal. Further charges may be stable in each. Of the levels that can be compared, (+3/+1) differs most: HSE06 and DD-RSH-CAM put it 27% and 40% of the way up their gaps, and differ by 13% of the gap. These results aren't independent: each hybrid starts from r²SCAN's structures and spins and tries no other charge, and r²SCAN takes HSE06's band edges.", "Across a series of dopants between the atoms in this crystal, r²SCAN, HSE06 and DD-RSH-CAM agree on the trend of the levels that all three give as values. Among 9 dopants, 10 pairs of those levels have the same charges and lie at least 5% of the gap apart in some functional, and all three put 10 of these pairs in the same order. That leaves out any level that one of them doesn't settle, on which they may agree less. On whether a dopant can turn positive, negative, both or neither anywhere in the gap, they agree for 8 of the 9 whose stable charges all three give."]}, "run_times": {"this_property": ["Our DFT code, r²SCAN DFPT permittivity and Born charges with their ground state (7 atoms, 256 k-points, further k-points of its own for the field's response): 12 s on 16 vCPUs (AMD EPYC).", "Our DFT code, RPA@r²SCAN dielectric matrix at one q-point with its ground state (7 atoms, 16 k-points, 732 empty bands, 150 eV screening cutoff): 9 s on 4 vCPUs (AMD EPYC).", "Our DFT code, DD-RSH-CAM single point (7 atoms, 121 k-points): 15 s on 16 vCPUs (AMD EPYC).", "Our DFT code, DD-RSH-CAM's screened stand-in single point with band energies (7 atoms, 121 k-points, bands at 3 k-points): 36 s on 16 vCPUs (AMD EPYC).", "Our DFT code, r²SCAN single point (7 atoms, 121 k-points): 4 s on 4 vCPUs (AMD EPYC).", "Our DFT code, HSE06 single point with band energies (7 atoms, 121 k-points, bands at 3 k-points): 31 s on 16 vCPUs (AMD EPYC).", "Our DFT code, r²SCAN single point with band energies (7 atoms, 432 k-points, bands at 4 k-points): 5 s on 4 vCPUs (AMD EPYC).", "Our DFT code, r²SCAN DFPT Γ-point phonons, permittivity and Born charges with their ground state (7 atoms, 256 k-points, further k-points of its own for the field's response): 15 s on 16 vCPUs (AMD EPYC).", "pydefect, finite-size charge corrections, 35 runs: 2 to 5 s each on 4 vCPUs, summing to 80 s.", "Its runs, timed or not, include those on the perfect crystal, and the semilocal search for the defect's structures."]}}